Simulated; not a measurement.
{"formula": "SrPd4P2", "space_group": "P4_2/mnm", "property": "electric field gradients and quadrupole couplings", "method": {"name": "r²SCAN", "program": "dft", "known_error": "In our tests on 74 crystals, 83 quadrupole couplings of various elements lay typically 10% from the measured ones, and within 25% four times in five, though small ones can be far off."}, "notes": ["The gradients are for atoms at rest. Vzz is the tensor's principal value of largest size. A coupling is the size of eQVzz/h, for the isotope's tabulated quadrupole moment Q (Stone, IAEA, INDC(NDS)-0833, 2021)."], "caution": "Some of these results are doubtful; see the notes after them.", "structure": {"cell": {"a": 7.953, "c": 3.71}, "sites": [["Sr", "2a", 0, 0, 0], ["Pd", "8i", 0.1655, 0.5891, 0], ["P", "4f", 0.276, 0.276, 0]], "relaxed_in": "r²SCAN", "starting_structure": "a calculated one from the Alexandria database"}, "values": {"sites": {"Sr": {"Vzz_1e21_V_per_m2": -3.58, "asymmetry": 0.67, "Vzz_axis": "at right angles to c (towards a neighbouring P)", "isotope": "87Sr", "quadrupole_coupling_size_MHz": 26.4, "highest_NQR_line_MHz": 4.24}, "Pd": {"Vzz_1e21_V_per_m2": null}, "P": {"Vzz_1e21_V_per_m2": -4.33, "asymmetry": 0.6}}}, "ground_state": {"method": "r²SCAN", "program": "dft", "energy_above_hull_meV_per_atom": 47, "magnetic_order": "none"}, "notes_on_the_results": {"notes": ["In 10²¹ V/m², Vzz comes out as +3.72 (asymmetry 0.75) at Pd. That isn't given as a value, since it's what is left of large parts that cancel, on which our codes have disagreed.", "At P, a coarser mesh of k-points may change the gradient by up to a quarter, or by 0.04 × 10²¹ V/m² where it is small.", "The remaining notes are on the crystal's structure and ground state.", "The crystal lies 47 meV per atom above another structure of this formula, one built by analogy with a form of CePt₄P₂, in space group Pnma."]}, "run_times": {"this_property": ["r²SCAN single point with electric field gradients (14 atoms, 792 k-points): 13 s on 16 vCPUs (AMD EPYC).", "r²SCAN single point with electric field gradients (14 atoms, 400 k-points): 23 s on 4 vCPUs (AMD EPYC).", "Together these used 5.0 vCPU-minutes."]}}